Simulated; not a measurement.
{"formula": "TiOs", "space_group": "Pm-3m", "property": "relaxed structure and ground state", "method": {"name": "rev-vdW-DF2", "program": "VASP 6.6.1", "in_general": "The crystal is relaxed with density functional theory in VASP, a plane-wave PAW code, using rev-vdW-DF2, a nonlocal van der Waals functional, with spin. DFT starts from a learned potential's guess (PET-MAD or PET-OMat) where that lies near the starting structure, and from the starting structure too where the guess goes far. A few collinear magnetic orders are tried wherever a moment survives, and the relaxation keeps the starting symmetry unless such an order lowers it. All this is at 0 K, for perfectly ordered crystals, without zero-point energy, spin–orbit coupling or a Hubbard U. VASP gives the energies, forces and stresses, and our own optimiser moves the atoms and the cell, with the stress corrected for the finite cutoff."}, "values": {"volume_Å3_per_atom": 14.58, "density_g_per_cm3": 13.56, "formation_energy_eV_per_atom": -0.72, "band_gap_eV": 0.0, "magnetic_order": "none"}, "structure": {"cell": {"a": 3.078}, "sites": [["Ti", "1a", 0, 0, 0], ["Os", "1b", 0.5, 0.5, 0.5]], "relaxed_in": "rev-vdW-DF2", "starting_structure": "a measured one from the Crystallography Open Database", "before_relaxation": {"space_group": "Pm-3m", "cell": {"a": 3.08}, "sites": [["Ti", "1a", 0, 0, 0], ["Os", "1b", 0.5, 0.5, 0.5]]}}, "measured": ["Measured at an unlisted temperature: a = 3.080 Å (Russian Metallurgy, page 147, 1971; COD 1537945). The relaxed volume is 0.2% smaller."], "notes_on_the_results": {"notes": ["Relaxed TiOs: space group Pm-3m, 2 atoms in the primitive cell, 14.58 Å³ per atom, 13.56 g/cm³", "Neighbours: Ti has 8 Os at 2.67 Å and 6 Ti at 3.08 Å. Os has 8 Ti at 2.67 Å and 6 Os at 3.08 Å.", "Formation energy: −0.720 eV per atom, from ω-Ti (space group P6/mmm; rev-vdW-DF2 puts this form 11 meV per atom lower than hcp Ti) and hcp Os (space group P6_3/mmc).", "Magnetism: no moments. No lower state came from starting with parallel spins.", "Band gap (rev-vdW-DF2): none, so it is a metal. Its electrons could fill whole bands, but these overlap the next by at least 1.49 eV. The density of states at the Fermi level, averaged over about 0.1 eV, is 0.20 per eV per atom."]}, "run_times": {"this_calculation": ["VASP, rev-vdW-DF2 single point, 3 runs (2 atoms, light settings): from 13 s (1,372 k-points) to 22 s (1,372 k-points, spin-polarised) on 16 vCPUs (Intel Xeon), summing to 49 s.", "The learned potential PET-OMat, finite-difference Hessian to precondition DFT's relaxation, 2 runs (2 atoms): 9 to 10 s each on 4 vCPUs (Intel Xeon).", "VASP, rev-vdW-DF2 relaxation, 2 runs (2 atoms, 3 steps): 48 s (1,458 k-points) and 48 s (3,456 k-points) on 16 vCPUs (Intel Xeon).", "VASP, rev-vdW-DF2 single point with band energies (2 atoms, 1,458 k-points, bands at 140 k-points): 31 s on 16 vCPUs (AMD EPYC).", "Together these used 48 vCPU-minutes."]}}